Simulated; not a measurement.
{"formula": "Cu2ZrTeSeS", "space_group": "C2/m", "property": "Bader charges", "method": {"name": "r²SCAN, with Bader's analysis of the density", "program": "our DFT code", "known_error": "In our tests on over 100 crystals, our DFT code's and VASP's mean charges of an element differed by 0.01 e in the median, and by about 0.3 e at most, in perchlorates, where our DFT code's match a calculation with all the electrons."}, "notes": ["Sites are numbered by element in the order of the structure's list, and are given only where an element's atoms differ by 0.05 e or more.", "A Bader charge is not an oxidation state: in a salt it's usually smaller, and in an alloy it also counts how the atoms share the space.", "Our own script averages the atoms' charges, and gives any maximum of the density on a bond between two like atoms of a non-metal or metalloid to those atoms.", "The values leave out spin–orbit coupling.", "The remaining notes are on the crystal's structure and ground state.", "r²SCAN puts Cu's and Ag's filled d levels too high, so such a compound's gap is typically 0.6 to 1.1 eV too narrow, and can close."], "values": {"mean_charges_e": {"Cu": 0.3, "Zr": 1.91, "Te": -0.74, "Se": -0.73, "S": -1.04}, "charges_of_unlike_sites_e": {"Cu1": 0.39, "Cu2": 0.21}, "mean_basin_volumes_Å3": {"Cu": 14.2, "Zr": 13.9, "Te": 33.3, "Se": 32.7, "S": 28.9}}, "structure": {"cell": {"a": 19.474, "b": 3.951, "c": 7.251, "beta": 99.82}, "sites": [["Cu", "4i", 0.0435, 0, 0.1631], ["Cu", "4i", 0.289, 0, 0.5767], ["Zr", "4i", 0.3622, 0, 0.9545], ["Te", "4i", 0.2511, 0, 0.2196], ["Se", "4i", 0.4162, 0, 0.6553], ["S", "4i", 0.0787, 0, 0.869]], "relaxed_in": "r²SCAN", "starting_structure": "a calculated one from the Open Quantum Materials Database"}, "ground_state": {"method": "r²SCAN", "program": "our DFT code", "energy_above_hull_meV_per_atom": 33, "magnetic_order": "none"}, "run_times": {"this_property": ["Our DFT code, r²SCAN single point with Bader charges (12 atoms, 150 k-points): 42 s on 4 vCPUs (AMD EPYC)."]}}